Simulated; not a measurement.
{"formula": "Sr2AcUS6", "space_group": "P2_1/c", "property": "altermagnetism and spin splitting", "method": {"name": "r²SCAN+rVV10", "program": "dft", "known_error": "Its classing of a given order agreed with a second analysis for all 137 antiferromagnets in our tests, so it is as sure as the calculated order and structure."}, "notes": ["The values leave out spin–orbit coupling.", "The remaining notes are on the crystal's structure and ground state.", "A partly filled 5f shell has several states in r²SCAN, and a calculation can end in one that is up to 0.1 eV per atom above the lowest, with another gap and another ranking of the magnetic orders.", "The moments on uranium are the spins alone, without the orbital moment, which opposes the spin and is usually as large or larger. The real moments on uranium, and their order, may be quite different, or they may vanish.", "r²SCAN puts the filled 5f levels of uranium too high and the empty ones too low, so the real gap may be much wider than r²SCAN's.", "With spin–orbit coupling a gap in r²SCAN+rVV10 is usually too narrow, so it needn't be nearer the real one than the gap without.", "r²SCAN+rVV10 can choose the wrong magnetic order, or give one to a crystal that really has none."], "caution": "The crystal's structure or ground state is in some doubt; see the notes after the results.", "values": {"is_altermagnet": false, "largest_spin_moment_within_a_sphere_μB": 1.18, "best_other_order_less_best_altermagnet_meV_per_magnetic_atom": -1.2}, "structure": {"cell": {"a": 7.041, "b": 7.617, "c": 12.447, "beta": 123.85}, "sites": [["Sr", "4e", 0.2801, 0.0831, 0.7502], ["Ac", "2a", 0, 0, 0], ["U", "2d", 0.5, 0, 0.5], ["S", "4e", 0.132, 0.0545, 0.2674], ["S", "4e", 0.2678, 0.6773, 0.067], ["S", "4e", 0.4082, 0.2067, 0.0752]], "relaxed_in": "r²SCAN+rVV10", "starting_structure": "a calculated one from the Alexandria database"}, "ground_state": {"method": "r²SCAN+rVV10", "program": "dft", "energy_above_hull_meV_per_atom": 59, "magnetic_order": "antiferromagnetic"}, "notes_on_the_results": {"notes": ["In the calculated order, spins are opposed in all of the U–U pairs at 7.04 Å and in all at 7.30 Å. The real crystal's pattern can be another.", "It isn't an altermagnet, since a translation takes one spin's atoms to the other's, which makes the two spins' bands the same at every k-point. Of the orders that were searched, the best altermagnet lies 1.2 meV per U higher. That compares the best order of each sort on the structure and k-points of the search's rougher runs, and so leaves out what each gains by relaxing.", "The remaining notes are on the crystal's structure and ground state.", "The spins lie 7.0 Å or more apart and hardly couple, so they would be paramagnetic at all but the lowest temperatures.", "The ground state's band edges weren't searched for again with spin–orbit coupling, so its gap with that may be too wide."]}}